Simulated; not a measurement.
{"formula": "CsPb2MnCl8", "space_group": "P-1", "property": "magnetic ground state among collinear orders", "method": {"name": "r²SCAN+U+rVV10 (U = 1.7 eV on Mn)", "program": "dft", "known_error": "On oxides and halides with a U in our tests, it told rightly whether a magnet has a net moment or is an antiferromagnet in 158 of 184, missed measured ordered moments by 0.3 μB on average, and gave an order to 10 of 11 that really have none. Its competing phases and elements may have used any of our builds. Put on one zero, their energies agreed within 0.13 meV per atom in nine of ten, but about one magnetic run in fifty ended in another state."}, "notes": ["The moments are spins alone, and a site's is that within a sphere whose radius is about 0.4 of its atom's shortest bond.", "A label such as Cl1 counts that element's sites, in the structure's order.", "The values with spin–orbit coupling rest on a further run, with no atom moved and the spins started along c. All the others leave it out.", "In our tests on five chlorides and bromides, the gap in r²SCAN with a U was up to 1.5 eV too narrow."], "caution": "Some of these results are doubtful; see the notes after them.", "values": {"magnetic_order": "antiferromagnetic", "kind_of_order_is_decided_in_this_method": true, "net_moment_μB_per_formula_unit": 0.0, "site_moments_μB": {"Mn": [3.76, -3.76], "Cl1": [0.05, -0.05], "Cl2": [0.04, -0.04], "Cl3": [0.04, -0.04]}, "with_spin_orbit": {"sizes_of_spin_moments_μB": {"Mn": 3.76}}, "without_it_on_the_same_k_points": {"sizes_of_spin_moments_μB": {"Mn": 3.76}}, "list_of_orders": [{"order": "the ground state's order (spins opposed in all of the Mn–Mn pairs at 6.54 Å, all at 6.56 Å and all at 8.52 Å)", "energy_meV_per_magnetic_atom": -4.4}, {"order": "spins opposed in all of the Mn–Mn pairs at 6.54 Å, none at 6.56 Å and all at 8.52 Å", "energy_meV_per_magnetic_atom": -4.4}, {"order": "spins opposed in all of the Mn–Mn pairs at 6.54 Å, all at 6.56 Å and none at 8.52 Å", "energy_meV_per_magnetic_atom": -4.1}, {"order": "spins opposed in all of the Mn–Mn pairs at 6.54 Å, none at 6.56 Å and none at 8.52 Å", "energy_meV_per_magnetic_atom": -4.0}, {"order": "parallel spins", "energy_meV_per_magnetic_atom": 0}]}, "structure": {"cell": {"a": 6.544, "b": 6.564, "c": 8.525, "alpha": 110.08, "beta": 89.42, "gamma": 91.87}, "sites": [["Cs", "1a", 0, 0, 0], ["Pb", "2i", 0.4567, 0.4471, 0.7397], ["Mn", "1g", 0, 0.5, 0.5], ["Cl", "2i", 0.0379, 0.4129, 0.7765], ["Cl", "2i", 0.2439, 0.2487, 0.3791], ["Cl", "2i", 0.2507, 0.7695, 0.5997], ["Cl", "2i", 0.4858, 0.7779, 0.041]], "relaxed_in": "r²SCAN+U+rVV10 (U = 1.7 eV on Mn)", "starting_structure": "a calculated one from the Alexandria database"}, "ground_state": {"method": "r²SCAN+U+rVV10", "program": "dft", "energy_above_hull_meV_per_atom": 40}, "notes_on_the_results": {"notes": ["By their coarse meshes of k-points, the list's energies can be several meV off.", "Spins are opposed in all of the Mn–Mn pairs at 6.54 Å and in all at 6.56 Å. The spins form alternating (1 −1 1) layers, 4.5 Å apart. With its spins parallel, the net moment is 4.00 μB per formula unit, which counts the spin outside the spheres too.", "This is the lowest state found from 12 collinear starts. The list's distances and energies, per Mn, are from rougher runs with fewer k-points, on the structure relaxed from parallel spins. With the full k-points, and relaxed only where that promised a gain, this state lies 4.4 meV per Mn below parallel spins. Relaxing this order promised next to no gain, so its structure is the one to which the parallel start relaxed. The list leaves out further states, from −0.4 up.", "The electrons with a U may settle in several states, and this is the lowest that a search found in this cell."]}}